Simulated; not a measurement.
{"material": "amorphous Al₄₃Na₂₉Si₂₈ oxide", "nominal_atomic_percent": {"Al": 18.3, "Na": 12.34, "O": 57.45, "Si": 11.91}, "how_its_cells_were_made": "The learned potential PET-MAD-S 1.6 cooled 6 melts of about 100 atoms (starting temperature 3700 to 4300 K) at 81 to 94 K/ps, with its pressure corrected to DFT's, to 45% of their starting temperature, and then to 300 K in a few ps. VASP, in r²SCAN+rVV10 without spin, then relaxed each glass's atoms and volume at 0 K. Springs kept the hot anions from pairing. So fast a quench leaves more disorder than a real glass has, and the composition may really crystallise or unmix.", "cell": "Number 4 of 6. One cell's values scatter about the glass's.", "atoms_in_the_cell": {"Al": 18, "Na": 12, "O": 57, "Si": 12}, "structure": {"method": "A learned potential's quench, last relaxed in r²SCAN+rVV10 by our DFT code.", "cubic_cell_side_angstrom": 10.907, "positions_angstrom": {"Al": [[0.3, 8.7, 6.61], [4.82, 6.57, 1.09], [6.18, 0.14, 10.1], [8.1, 1.92, 8.1], [1.39, 7.79, 4.34], [4.18, 8.46, 2.96], [7.51, 5.5, 6.38], [9.13, 0.5, 10.59], [5.77, 3.72, 8.24], [5.15, 6.49, 4.64], [9.04, 10.23, 2.36], [0.94, 9.18, 2.23], [3.61, 9.2, 5.89], [9.66, 7.56, 3.64], [3.0, 9.2, 0.13], [9.13, 4.61, 4.2], [1.07, 2.08, 3.59], [6.65, 6.48, 9.28]], "Na": [[7.12, 8.56, 0.83], [4.68, 0.95, 7.19], [7.6, 5.44, 1.69], [1.92, 4.21, 1.43], [7.09, 2.66, 0.35], [5.86, 3.52, 3.81], [10.52, 8.83, 10.15], [10.63, 4.12, 7.01], [3.33, 5.86, 8.89], [8.29, 1.84, 4.69], [1.19, 0.65, 0.97], [6.88, 8.83, 4.62]], "O": [[10.77, 10.52, 2.59], [0.55, 3.24, 9.78], [8.95, 3.21, 9.02], [2.41, 8.9, 3.26], [2.03, 6.19, 4.3], [0.34, 2.48, 1.99], [4.89, 1.13, 9.46], [7.89, 4.13, 5.33], [8.54, 8.76, 3.11], [4.17, 3.88, 7.56], [10.32, 5.5, 9.19], [5.2, 7.16, 8.56], [10.74, 4.66, 4.88], [5.08, 6.73, 2.85], [10.61, 7.94, 5.14], [10.68, 0.68, 9.77], [3.62, 2.67, 0.38], [2.3, 1.37, 9.42], [5.58, 3.84, 9.96], [6.77, 5.16, 8.0], [6.65, 6.69, 5.47], [3.91, 2.43, 5.32], [6.55, 2.36, 7.54], [6.3, 6.54, 0.13], [5.52, 9.64, 2.78], [1.99, 8.51, 6.01], [8.92, 3.36, 2.94], [5.2, 1.28, 3.36], [0.03, 1.63, 4.95], [8.27, 7.19, 9.19], [4.54, 4.93, 5.11], [5.85, 9.41, 9.71], [9.07, 1.35, 6.78], [3.4, 10.91, 0.42], [5.73, 3.93, 1.64], [10.62, 7.88, 8.06], [9.11, 6.0, 6.92], [1.33, 9.22, 0.56], [4.41, 8.1, 4.78], [7.77, 0.75, 9.46], [4.58, 9.45, 7.33], [3.77, 5.28, 0.44], [3.96, 8.13, 1.15], [3.87, 10.8, 5.24], [0.28, 7.66, 2.77], [9.68, 4.21, 0.55], [9.01, 1.75, 0.87], [7.67, 0.34, 3.04], [1.88, 3.66, 3.63], [6.21, 0.54, 0.9], [3.25, 8.64, 9.42], [0.02, 10.39, 6.68], [2.1, 4.33, 6.13], [2.49, 1.11, 3.35], [0.59, 1.93, 7.51], [8.85, 6.08, 3.39], [8.9, 9.96, 0.58]], "Si": [[0.77, 1.76, 9.1], [9.75, 2.93, 1.65], [10.02, 4.05, 9.86], [9.53, 6.69, 8.3], [1.42, 4.78, 4.68], [3.6, 1.28, 10.4], [6.13, 0.2, 2.49], [10.63, 1.02, 6.41], [4.71, 3.92, 0.42], [3.69, 3.9, 6.02], [4.73, 8.69, 8.74], [3.81, 1.14, 4.26]]}}, "density": {"method": "The volume that VASP's r²SCAN+rVV10 gave after the learned potential's quench.", "known_error": "It was 4% from the measured density (root mean square) in 45 oxide glasses and dense films.", "g_per_cm3": 2.57}, "thermal_conductivity": {"method": "Calculated by the harmonic theory of Allen and Feldman, in r²SCAN+rVV10 without spin, by our plane-wave PAW DFT code. That relaxed the cell's atoms again at its volume, to 0.003 eV/Å, and found its force constants by perturbation theory, at 500 eV and Γ. They were interpolated to 4×4×4 wavevectors, with the long-ranged forces of the Born charges. A mode's diffusivity sums its couplings to the others by the heat flux, and we gave that sum's delta function a Gaussian's standard deviation of 1.3 meV, which is four spacings of the lower half of the modes. The modes have Bose–Einstein statistics, and the structure is frozen at every temperature. Anharmonicity, the long free paths of sound waves, any electrons' heat and a film's interfaces are left out.", "known_error": "It usually reads low, and it failed its check on films. For about 55 bulk oxide glasses at room temperature, it gave a median 0.8 of the measured value, and 0.65 to 1.1 for eight in ten. About a quarter of those were measured as diffusivities, which we multiplied by our own heat capacities. For 19 oxide and nitride films the median was 0.8 too, but that range was 0.5 to 1.6, and it predicted the changes between one laboratory's films no better than assuming none. In–Zn and In–Ga–Zn oxides read 0.45 to 0.75, and no oxide of Hf or Zr could be checked. Other temperatures are nearly unchecked, and the cold values can be much lower still, as Si₃N₄'s was at 100 K.", "at_300_k_w_per_m_k": 1.01, "along_x_y_and_z_at_300_k_w_per_m_k": [0.98, 1.05, 0.999], "by_temperature_w_per_m_k": {"100 K": 0.486, "150 K": 0.693, "200 K": 0.836, "250 K": 0.937, "300 K": 1.01, "400 K": 1.11, "500 K": 1.16, "600 K": 1.2}}, "dielectric_response": {"method": "Perturbation theory in r²SCAN+rVV10 by our DFT code, on a shifted 2×2×2 mesh, with the ions' part from the harmonic modes at Γ. One soft mode can dominate that part in a cell.", "known_error": "These weren't themselves checked against measurements. In 356 oxide cells both constants were a median 2% above those of a method in VASP, whose static constant erred by about 25% against measured oxides. That one was 1.6 to 1.8 times too high for five of nine films with much La or Zr, and only 0.4 to 0.6 of the four highest measured constants, those of Nb₂O₅, SrTa₂O₆, LaLuO₃ and a bismuth borate.", "electronic_dielectric_constant": 2.36, "static_dielectric_constant": 6.67, "mean_born_charges_e": {"Al": 2.57, "Na": 1.08, "O": -1.68, "Si": 3.05}}, "run_times": ["r²SCAN+rVV10 relaxation, perturbation theory with a field and Allen–Feldman sums in our DFT code (99 atoms): 400 s on 16 vCPUs (AMD EPYC)."]}